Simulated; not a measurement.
{"formula": "UHSe", "space_group": "P-6m2", "property": "Bader charges", "method": {"name": "r²SCAN, with Bader's analysis of the density", "program": "our DFT code", "known_error": "In our tests on over 100 crystals, our DFT code's and VASP's mean charges of an element differed by 0.01 e in the median, and by about 0.3 e at most, in perchlorates, where our DFT code's match a calculation with all the electrons."}, "notes": ["A Bader charge is not an oxidation state: in a salt it's usually smaller, and in an alloy it also counts how the atoms share the space.", "Our own script averages the atoms' charges, and gives any maximum of the density on a bond between two like atoms of a non-metal or metalloid to those atoms.", "Electrons between the atoms, as in an electride, count as an atom's unless the density has a maximum there.", "The values leave out spin–orbit coupling.", "The remaining notes are on the crystal's structure and ground state.", "A partly filled 5f shell has several states in r²SCAN, and a calculation can end in one that is up to 0.1 eV per atom above the lowest, with another gap and another ranking of the magnetic orders. In our tests, r²SCAN's volumes for metals with moments on uranium ran from 4% too small to 7% too large.", "DFT can miss strong correlation in the 5f bands of uranium, so the real states at the Fermi level may be quite different.", "r²SCAN can give a metal moments that are too large, or that the real one lacks, and can choose the wrong order."], "caution": "The crystal's structure or ground state is in some doubt; see the notes after the results.", "values": {"mean_charges_e": {"U": 1.79, "H": -0.6, "Se": -1.19}, "mean_basin_volumes_Å3": {"U": 20.4, "H": 7.3, "Se": 26.8}}, "structure": {"cell": {"a": 3.982, "c": 3.974}, "sites": [["U", "1a", 0, 0, 0], ["H", "1c", "1/3", "2/3", 0], ["Se", "1f", "2/3", "1/3", 0.5]], "relaxed_in": "r²SCAN", "starting_structure": "a calculated one from the Open Quantum Materials Database"}, "ground_state": {"method": "r²SCAN", "program": "our DFT code", "energy_above_hull_meV_per_atom": 0, "magnetic_order": "ferromagnetic", "kind_of_order_is_decided_in_this_method": false}, "notes_on_the_results": {"notes": ["The remaining notes are on the crystal's structure and ground state.", "The ground state's moments on uranium are the spins alone, without the orbital moments that spin–orbit coupling brings. The real moments on uranium, and their order, may be quite different, and in many such metals they vanish.", "A distortion to a lower symmetry strains the crystal by up to 0.2%, which is averaged out in the structure that is given."]}, "run_times": {"this_property": ["Our DFT code, r²SCAN single point with Bader charges (12 atoms, 1,700 k-points, spin-polarised): 16 min on 32 vCPUs (Intel Xeon)."]}}